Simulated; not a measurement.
{"formula": "Ba3Pt2Zn", "space_group": "Pnma", "property": "relaxed structure and formation energy", "method": {"name": "r²SCAN", "program": "our DFT code", "known_error": "On alloys and other crystals with few anions or none in our tests, it missed measured formation enthalpies by 0.05 eV per atom and volumes by 1.5% on average. Its competing phases and elements may have used any of our builds. Put on one zero, their energies agreed within 0.13 meV per atom in nine of ten, but about one magnetic run in fifty ended in another state."}, "notes": ["A learned potential took the relaxation's first steps, and DFT finished it. No distortion of lower symmetry was looked for, except any that an order of spins or orbitals brings, so the crystal may be unstable against one.", "The values with spin–orbit coupling rest on a further run, with no atom moved. All the others leave it out. In our tests on six compounds, our DFT code and VASP differed by 0.01 eV per atom on average in the coupling's effect on the formation energy.", "The hull is built from a list of measured and predicted phases of these elements, in the same method. Most of those were relaxed by a learned potential and then loosely by DFT, which in a few left the potential's cell as it was.", "In our tests the cohesive energies of 22 transition metals missed by 0.4 eV per atom on average, and a compound carries its elements' errors in proportion.", "The states at the Fermi level are averaged over about 0.1 eV.", "A label such as Ba1 counts that element's sites, in the structure's order.", "The formation energy is relative to bcc Ba, fcc Pt and hcp Zn.", "Our list of phases has no other structure of this formula, so none was compared."], "structure": {"cell": {"a": 12.565, "b": 4.558, "c": 13.186}, "sites": [["Ba", "4c", 0.0682, 0.25, 0.1149], ["Ba", "4c", 0.1877, 0.25, 0.8038], ["Ba", "4c", 0.377, 0.25, 0.053], ["Pt", "4c", 0.307, 0.25, 0.4713], ["Pt", "4c", 0.4515, 0.25, 0.823], ["Zn", "4c", 0.1315, 0.25, 0.3631]], "relaxed_in": "r²SCAN", "before_relaxation": {"source": "a calculated one from the Alexandria database", "space_group": "Pnma", "cell": {"a": 12.748, "b": 4.584, "c": 13.292}, "sites": [["Ba", "4c", 0.0656, 0.25, 0.117], ["Ba", "4c", 0.1911, 0.25, 0.8051], ["Ba", "4c", 0.3768, 0.25, 0.055], ["Pt", "4c", 0.3069, 0.25, 0.4745], ["Pt", "4c", 0.4551, 0.25, 0.8224], ["Zn", "4c", 0.1302, 0.25, 0.3659]]}}, "values": {"formation_energy_eV_per_atom": -0.705, "energy_above_hull_meV_per_atom": 26, "cohesive_energy_eV_per_atom": 3.86, "band_gap_eV": 0.0, "states_at_fermi_level_per_eV_per_atom": 0.47, "unenhanced_sommerfeld_coefficient_mJ_per_K2_per_mol_of_atoms": 1.1, "density_g_per_cm3": 7.63, "volume_Å3_per_atom": 31.47, "magnetic_order": "none", "formation_energy_with_spin_orbit_eV_per_atom": -0.667, "band_gap_with_spin_orbit_eV": 0.0, "states_at_fermi_level_with_spin_orbit_per_eV_per_atom": 0.48, "dimensions_of_bonding": 3, "is_polar": false, "nearest_neighbours_Å": {"Pt–Zn": 2.56, "Ba–Pt": 3.17}, "neighbours": {"Ba1": "5 Pt (2 at 3.35, 1 at 3.47 and 2 at 3.58 Å), 1 Zn at 3.37 Å and 5 Ba (1 at 3.96, 2 at 4.08 and 2 at 4.16 Å)", "Ba2": "4 Pt (2 at 3.17, 1 at 3.32 and 1 at 3.41 Å), 2 Zn at 3.31 Å and 5 Ba (1 at 4.06, 2 at 4.08 and 2 at 4.10 Å)", "Ba3": "5 Pt (1 at 3.17, 2 at 3.42 and 2 at 3.54 Å), 3 Zn (1 at 3.38 and 2 at 3.39 Å) and 6 Ba at 3.96 to 4.10 Å", "Pt1": "1 Zn at 2.63 Å and 7 Ba at 3.17 to 3.47 Å", "Pt2": "2 Zn at 2.56 Å (126° apart) and 7 Ba at 3.17 to 3.58 Å", "Zn": "3 Pt (2 at 2.56 and 1 at 2.63 Å) and 6 Ba at 3.31 to 3.39 Å"}, "lowest_mixture_of_other_formulas": [{"formula": "Ba2Pt", "space_group": "R-3m", "share_of_atoms": 0.5, "formation_energy_eV_per_atom": -0.723, "structure_is_from": "Alexandria"}, {"formula": "BaPtZn", "space_group": "P6_3/mmc", "share_of_atoms": 0.5, "formation_energy_eV_per_atom": -0.738, "structure_is_from": "OQMD"}], "energy_above_that_mixture_meV_per_atom": 26}, "notes_on_the_results": {"notes": ["No lower state came from starting with parallel spins."]}, "run_times": {"relaxation_and_ground_state": ["The learned potential PET-MAD, first guess at the structure, which DFT may not use (24 atoms): 13 s on 4 vCPUs (Intel Xeon).", "Our DFT code, r²SCAN single point, 5 runs (24 atoms): from 31 s (12 k-points, spin-polarised) to 87 s (60 k-points, spin-polarised, light settings) on 4 vCPUs, summing to 5.1 min.", "Our DFT code, r²SCAN relaxation, 2 runs (24 atoms): 82 s (48 k-points, 4 steps) and 2.0 min (32 k-points, 5 steps) on 4 vCPUs (Intel Xeon).", "Our DFT code, r²SCAN single point with band energies (24 atoms, 84 k-points, bands at 81 k-points): 5.7 min on 4 vCPUs (Intel Xeon Platinum 8259CL).", "Our DFT code, r²SCAN single point with density of states (24 atoms, 32 k-points, 256-point k-mesh for the density of states): 48 s on 16 vCPUs (AMD EPYC).", "Our DFT code, r²SCAN+SOC single point with density of states (24 atoms, 32 k-points, 256-point k-mesh for the density of states): 7 s on one H100 GPU.", "Together these used 71 vCPU-minutes and 7 s of an H100."]}}